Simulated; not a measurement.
{"formula": "C9H14O2", "space_group": "P2_1", "property": "orbital make-up of the electronic states", "method": {"name": "r²SCAN+rVV10, with Löwdin's projections of the states", "program": "our DFT code", "known_error": "In our tests on 61 crystals, our DFT code and VASP agreed within 0.05 eV on a centre and 1 point on a share nine times in ten, but another choice of orbitals often changes a share by 10 to 60% of itself, and typically moves a centre by 0.1 eV, or by 0.3 for an early metal's d and 0.7 for a metal's p."}, "notes": ["Our DFT code projects the states on free atoms' orbitals, made orthogonal by Löwdin's method, and our own script averages over energy, so counts and shares are approximate.", "A shell's centre is the mean energy of the middle 80% of its filled states, over all its element's atoms, and its marks are the means around their 10% and 90% points. Its count includes its share of the bonds, so a formally empty shell has one too.", "What a shell has below the lowest energy that is counted, as in the 2s bands of N, O and F, is left out, so its count can be short.", "Energies are from the valence-band top, and states are counted down to −12 eV. A shell may have gaps between its marks, so its centre is a mean and needn't be a level. Weight in a distant band can pull a mark far out, and the centre too.", "The shares of the highest filled and the lowest empty state are means over any states that are degenerate with them. Those within 0.3 eV can differ, since a flatter band nearby can outweigh that state.", "The rest of the states lies in shells that aren't named, such as most elements' outer s, or in no orbital, as between the atoms.", "The remaining notes are on the crystal's structure and ground state.", "In a crystal of molecules, the gap in r²SCAN+rVV10 was typically 35 to 45% narrower than by G₀W₀ in our tests."], "structure": {"cell": {"a": 5.972, "b": 6.636, "c": 10.022, "beta": 94.59}, "sites": [["C", "2a", 0.0291, 0, 0.1881], ["C", "2a", 0.0795, 0.1059, 0.6871], ["C", "2a", 0.1388, 0.9079, 0.0675], ["C", "2a", 0.1595, 0.6895, 0.3207], ["C", "2a", 0.1811, 0.9221, 0.3084], ["C", "2a", 0.281, 0.622, 0.2002], ["C", "2a", 0.2877, 0.6097, 0.4485], ["C", "2a", 0.3585, 0.808, 0.1312], ["C", "2a", 0.4135, 0.9463, 0.2542], ["H", "2a", 0.039, 0.164, 0.1858], ["H", "2a", 0.0308, 0.8001, 0.0111], ["H", "2a", 0.0751, 0.9418, 0.6787], ["H", "2a", 0.1467, 0.4579, 0.8097], ["H", "2a", 0.1769, 0.1445, 0.7803], ["H", "2a", 0.1674, 0.165, 0.6038], ["H", "2a", 0.1579, 0.9991, 0.4025], ["H", "2a", 0.1908, 0.0225, -0.0018], ["H", "2a", 0.1998, 0.6526, 0.5358], ["H", "2a", 0.2965, 0.4453, 0.4444], ["H", "2a", 0.459, 0.6674, 0.4629], ["H", "2a", 0.4476, 0.1006, 0.2241], ["H", "2a", 0.4535, 0.3699, 0.0169], ["H", "2a", 0.4473, 0.3899, 0.6794], ["O", "2a", 0.3116, 0.4486, 0.1671], ["O", "2a", 0.4789, 0.2598, 0.955]], "relaxed_in": "r²SCAN+rVV10", "starting_structure": "a measured one from the Crystallography Open Database"}, "values": {"filled_shells": {"C 2p": {"electrons_per_atom": 2.8, "centre_eV": -4.47, "lower_mark_eV": -8.1, "upper_mark_eV": -1.8}, "H 1s": {"electrons_per_atom": 0.7, "centre_eV": -4.85, "lower_mark_eV": -9.2, "upper_mark_eV": -2.3}, "O 2p": {"electrons_per_atom": 4.7, "centre_eV": -3.74, "lower_mark_eV": -7.9, "upper_mark_eV": -0.5}}, "shares_within_0.3_eV_of_the_valence_band_top_percent": {"O 2p": 52, "C 2p": 38, "H 1s": 7, "the rest": 3}, "shares_within_0.3_eV_of_the_conduction_band_bottom_percent": {"C 2p": 61, "O 2p": 26, "H 1s": 4, "the rest": 8}, "shares_of_the_highest_filled_state_percent": {"O 2p": 51, "C 2p": 40, "H 1s": 7, "the rest": 3}, "shares_of_the_lowest_empty_state_percent": {"C 2p": 60, "O 2p": 26, "H 1s": 5, "the rest": 9}}, "ground_state": {"method": "r²SCAN+rVV10", "program": "our DFT code", "energy_above_hull_meV_per_atom": 128, "magnetic_order": "none"}, "run_times": {"this_property": ["Our DFT code, r²SCAN+rVV10 single point with density of states (50 atoms, 60 k-points, 540-point k-mesh for the density of states): 97 s on 16 vCPUs (AMD EPYC)."]}}